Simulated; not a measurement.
{"formula": "C32H32N2O3", "space_group": "C2", "property": "Bader charges", "method": {"name": "r²SCAN+rVV10, with Bader's analysis of the density", "program": "our DFT code", "known_error": "In our tests on over 100 crystals, our DFT code's and VASP's mean charges of an element differed by 0.01 e in the median, and by about 0.3 e at most, in perchlorates, where our DFT code's match a calculation with all the electrons."}, "notes": ["Sites are numbered by element in the order of the structure's list, and are given only where an element's atoms differ by 0.05 e or more.", "A Bader charge is not an oxidation state: in a salt it's usually smaller, and in an alloy it also counts how the atoms share the space.", "Our own script averages the atoms' charges, and gives any maximum of the density on a bond between two like atoms of a non-metal or metalloid to those atoms.", "The remaining notes are on the crystal's structure and ground state.", "In a crystal of molecules, the gap in r²SCAN+rVV10 was typically 35 to 45% narrower than by G₀W₀ in our tests."], "values": {"mean_charges_e": {"C": 0.05, "H": 0.14, "O": -1.22, "N": -1.34}, "charges_of_unlike_sites_e": {"C1": -0.02, "C2": -0.04, "C3": 0.52, "C4": -0.06, "C5": -0.04, "C6": -0.03, "C7": 0.09, "C8": -0.02, "C9": -0.07, "C10": -0.05, "C11": -0.05, "C12": -0.04, "C13": 0.39, "C14": 0.33, "C15": 0.0, "C16": -0.04, "H1": 0.03, "H2": 0.04, "H3": 0.61, "H4": 0.63, "H5": -0.01, "H6": 0.03, "H7": 0.05, "H8": 0.06, "H9": 0.05, "H10": 0.03, "H11": 0.09, "H12": 0.05, "H13": 0.06, "H14": 0.06, "H15": 0.05, "H16": 0.47}, "mean_basin_volumes_Å3": {"C": 10.3, "H": 5.9, "O": 16.8, "N": 13.2}}, "structure": {"cell": {"a": 18.032, "b": 5.444, "c": 12.286, "beta": 94.98}, "sites": [["C", "4c", 0.0555, 0, 0.2886], ["C", "4c", 0.0735, 0.4748, 0.6362], ["C", "4c", 0.1055, 0.3014, 0.0858], ["C", "4c", 0.1081, 0.3133, 0.9726], ["C", "4c", 0.1097, 0.6674, 0.6958], ["C", "4c", 0.1135, 0.2863, 0.5927], ["C", "4c", 0.1333, 0.0923, 0.2681], ["C", "4c", 0.1403, 0.1072, 0.146], ["C", "4c", 0.1452, 0.1323, 0.9183], ["C", "4c", 0.1771, 0.9296, 0.0897], ["C", "4c", 0.18, 0.9392, 0.9769], ["C", "4c", 0.1865, 0.6751, 0.7138], ["C", "4c", 0.1908, 0.2956, 0.6108], ["C", "4c", 0.1862, 0.7272, 0.3845], ["C", "4c", 0.1934, 0.9395, 0.3258], ["C", "4c", 0.2283, 0.487, 0.6717], ["H", "4c", 0.013, 0.1142, 0.2451], ["H", "4c", 0.0132, 0.4731, 0.6247], ["H", "4c", 0.0374, 0.9248, 0.9739], ["H", "4c", 0.0484, 0.5995, 0.0916], ["H", "4c", 0.0468, 0.0051, 0.3756], ["H", "4c", 0.0486, 0.8107, 0.2605], ["H", "4c", 0.0768, 0.8118, 0.7283], ["H", "4c", 0.0815, 0.4645, 0.9268], ["H", "4c", 0.0859, 0.136, 0.5476], ["H", "4c", 0.1388, 0.281, 0.2993], ["H", "4c", 0.137, 0.6298, 0.404], ["H", "4c", 0.147, 0.1472, 0.8304], ["H", "4c", 0.204, 0.7788, 0.1352], ["H", "4c", 0.2094, 0.7968, 0.9366], ["H", "4c", 0.2141, 0.8248, 0.7591], ["H", "4c", 0.2344, -0.0162, 0.5352], ["O", "2a", 0, 0.816, 0], ["O", "4c", 0.0694, 0.472, 0.1416], ["N", "4c", 0.2445, 0.142, 0.5766]], "relaxed_in": "r²SCAN+rVV10", "starting_structure": "a measured one from the Crystallography Open Database"}, "ground_state": {"method": "r²SCAN+rVV10", "program": "our DFT code", "energy_above_hull_meV_per_atom": 144, "magnetic_order": "none"}, "run_times": {"this_property": ["Our DFT code, r²SCAN+rVV10 single point with Bader charges (69 atoms, 81 k-points): 41 s on 16 vCPUs (Intel Xeon)."]}}